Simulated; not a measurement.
{"fragment": "H2", "formula": "H2", "face": "RuAl(110)", "about": "Part of a network of reactions for the thermal atomic layer deposition of RuAl on itself. The slab was cut from the crystal at rev-vdW-DF2's lattice (a = 2.993 Å), and is 6.3 Å thick, with its lowest 50% of atoms held and Al and Ru outermost. In rev-vdW-DF2 its surface energy is 42% above that of the lowest face that was tried, (100), at chemical potentials midway between those of the film's equilibria with its two neighbouring solids. In rev-vdW-DF2's tests of this slab with Cl, CO and an adatom, a finer k-mesh than the energies' moved an energy of adsorption by up to 0.007 eV (0.4%), a wider cell (where the site was the same) by 0.01 eV (0.6%), and more held layers by 0.05 eV (2.7%), where the percentages are of those energies' mean size. The clean slab has no moment in rev-vdW-DF2, but r²SCAN+rVV10 has a magnetic state that is 1 meV an atom lower, which isn't used.", "method": "Plane-wave PAW DFT. rev-vdW-DF2 made the structures and vibrations, from starts that learned potentials proposed, and r²SCAN+rVV10, optB88-vdW and RPBE are single points on those structures. optB88-vdW is close kin to rev-vdW-DF2, so their agreement shows little, and RPBE has no dispersion, so it binds large fragments too weakly. A star marks what is adsorbed. Each fragment is alone in its cell on a clean face, where a film that grows is crowded and rough. Energies are electronic, with no zero-point energy unless they say so. The slab is Al32Ru32, with its lowest 32 atoms held, in a cell of 1.01 nm² by 22.5 Å, with a dipole correction. Its k-mesh is 2×2 shifted for structures and 3×3 for energies, which are extrapolated from a Gaussian smearing of 0.2 eV. Each energy had a search for lower electronic states. rev-vdW-DF2's also tested for a magnet, and the other methods have spin only where it found one. Free molecules and solids were relaxed in rev-vdW-DF2 too, in cells and meshes of their own, and each method has one cutoff for them and the slab. Atoms count as bonded within 1.22 times the sum of their covalent radii plus 0.1 Å, and hollows of different stacking aren't told apart. Wavenumbers are with the slab held still, so by the reduced mass the stretch of a bond to one of its atoms is too low, by up to about half where that atom is much the lighter.", "search": "The learned potential PET-MAD relaxed 40 starts, which were made by bringing the free molecule down onto the face, so a form that lies behind a barrier isn't among them. It then tried 16 changes to the lowest. Another learned potential relaxed 48 more starts. DFT relaxed 5 of the proposed structures.", "known_errors": ["Against 9 binding energies of H, O and small molecules on Ru, Rh and Ir, derived from measurements, the mean absolute error was 0.33 eV (29% of the mean size) in rev-vdW-DF2, 0.49 (43%) in r²SCAN+rVV10, 0.33 (29%) in optB88-vdW and 0.29 (25%) in RPBE. In rev-vdW-DF2, all of them were too strong. RPBE's error is mostly that of NH₃ and two alkanes, which it binds too weakly or not at all. In rev-vdW-DF2, 7 differences between them of over 0.2 eV (0.61 on average) were 25% off, and 100% had the right sign. So rev-vdW-DF2 missed our pass mark (0.2 eV and 25%, with differences under 50% off and 85% right in sign). Trends between faces are barely tested. No measured case had a halogen, a precursor or a large ligand, or was on Mo or a compound.", "A random 75 early fragments were searched again, about three times as hard and from another seed. In rev-vdW-DF2 that found a state over 0.1 eV lower (3% of a mean formation energy) in 6 of them, by at most 0.8 eV. The larger ones among them had had about 50 to 65 starts on PET-MAD, where later ones have 112."], "first_starts_that_became_something_else_on_PET-MAD": {"2 H*": 34}, "adsorption_energy_eV": {"reaction": "H2(g) → H2*", "rev-vdW-DF2": -0.78, "r²SCAN+rVV10": -0.94, "optB88-vdW": -0.69, "RPBE": -0.56, "range": "0.38 eV, 51% of their mean size (0.25 eV without RPBE)", "signs": "agree"}, "desorption": {"about": "Whole, by detailed balance with an ideal gas, assuming that every collision sticks with no barrier, on 15 sites a nm². It may react sooner. The adsorbate's atoms vibrate harmonically on a rigid slab, with imaginary modes and those under 50 cm⁻¹ raised to that, which understates the entropy of what is loosely bound.", "°C": [200, 300, 400], "rev-vdW-DF2_zero_point_change_on_adsorbing_eV": 0.08, "free_energy_of_adsorption_at_10_Pa_eV": {"rev-vdW-DF2": [0.16, 0.35, 0.54], "r²SCAN+rVV10": [0.0, 0.19, 0.38], "optB88-vdW": [0.25, 0.44, 0.63], "RPBE": [0.37, 0.57, 0.76]}, "log10_rate_constant_per_s": {"rev-vdW-DF2": [6.4, 7.8, 8.7], "r²SCAN+rVV10": [4.7, 6.4, 7.5], "optB88-vdW": [7.4, 8.6, 9.4], "RPBE": [8.7, 9.7, 10.4], "range": [4.0, 3.3, 2.9], "range_without_RPBE": [2.7, 2.2, 1.9]}}, "in_rev-vdW-DF2": {"bonded": "H to 1 Ru (×2)", "bonds_to_the_slab_Å": {"H1–Ru(s)": [1.72], "H2–Ru(s)": [1.72]}, "own_bonds_Å": {"H1–H2": 0.94}, "bader_charge_e": -0.08, "bader_charges_e": {"H1": -0.04, "H2": -0.04}, "work_function_eV": {"clean": 4.91, "with_it": 4.79}, "d_band_centre_of_the_bonded_atoms_when_clean_eV": -0.83, "largest_move_of_a_slab_atom_Å": 0.14, "wavenumbers_cm-1": "197 272 324 841 1750 2181", "structure_Å": "H1 0.00 0.00 1.76; H2 0.55 0.77 1.76; Ru(s) 0.27 0.39 0.11"}, "run_times": ["a search for a fragment's poses with the learned potential PET-MAD (66 atoms): 217 s on 16 vCPUs (Intel Xeon).", "relaxations with a learned potential, and not DFT (66 atoms): 7 s on one shared H100.", "rev-vdW-DF2 relaxation of a slab, 6 runs (64 to 66 atoms): 22 to 190 s each on 16 vCPUs (AMD EPYC, Intel Xeon).", "rev-vdW-DF2 single point on a slab, with a search for lower electronic states, 3 runs (64 to 66 atoms): 40 to 566 s each on 16 vCPUs (Intel Xeon).", "r²SCAN+rVV10 single point on a slab, with a search for lower electronic states, 2 runs (64 to 66 atoms): 60 to 255 s each on 16 vCPUs (AMD EPYC, Intel Xeon).", "optB88-vdW single point on a slab, with a search for lower electronic states, 2 runs (64 to 66 atoms): 58 to 61 s each on 16 vCPUs (Intel Xeon).", "RPBE single point on a slab, with a search for lower electronic states, 2 runs (64 to 66 atoms): 22 to 29 s each on 16 vCPUs (AMD EPYC, Intel Xeon).", "rev-vdW-DF2 force constants of an adsorbate by finite differences in the DFT code (66 atoms): 108 s on 16 vCPUs (AMD EPYC)."]}